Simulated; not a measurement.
{"formula": "Li10N3Br", "space_group": "P-6m2", "property": "refractive index and optical absorption", "method": {"name": "r²SCAN by independent particles, moved to HSE06's gap, without excitons, local fields, phonons or spin–orbit coupling", "program": "dft", "known_error": "In our tests on 54 crystals with direct gaps over 1.2 eV, it missed the refractive index measured below the gap by 3% on average, while Abbe numbers were about a quarter too high, and absorption near the edge was often only half the measured."}, "notes": ["The onsets share the error of HSE06's gap. In our tests on 150 semiconductors to which it gave 1 to 4 eV, HSE06 missed the measured gap by 0.3 eV on average, and was up to about 1 eV too narrow in ionic ones.", "The remaining notes are on the crystal's structure and ground state.", "The gap in r²SCAN is typically 20 to 30% too narrow, by our tests."], "caution": "Some of these results are doubtful; see the notes after them.", "structure": {"cell": {"a": 7.363, "c": 3.846}, "sites": [["Li", "1a", 0, 0, 0], ["Li", "3j", 0.1653, 0.8347, 0], ["Li", "3j", 0.5547, 0.4453, 0], ["Li", "3k", 0.8415, 0.1585, 0.5], ["N", "3j", 0.8419, 0.1581, 0], ["Br", "1d", "1/3", "2/3", 0.5]], "relaxed_in": "r²SCAN", "starting_structure": "a calculated one from the Materials Project"}, "values": {"refractive_index_at_long_wavelengths": 2.05, "electronic_permittivity": 4.2, "refractive_index_at_589_nm": 2.2, "refractive_index_at_589_nm_by_polarisation": {"across c": 2.21, "along c": 2.19}, "birefringence_at_long_wavelengths": 0.004, "birefringence_at_589_nm": 0.017, "abbe_number": null, "onset_of_direct_absorption_at_1_per_μm_eV": 2.95, "onset_above_band_gap_eV": 0.48, "onset_of_direct_absorption_at_10_per_μm_eV": 3.31, "direct_absorption_at_589_nm_per_μm": 0, "efficiency_of_an_ideal_solar_cell_0.5_μm_thick_by_direct_absorption_percent": 4.3}, "ground_state": {"method": "r²SCAN", "program": "dft", "energy_above_hull_meV_per_atom": 0, "magnetic_order": "none"}, "notes_on_the_results": {"notes": ["Every transition is moved up by 0.58 eV, which makes the least direct gap 2.80 eV, as in HSE06. The band gap in HSE06 is 2.48 eV, and without phonons nothing is absorbed between the two.", "The transition across r²SCAN's least direct gap, at A, is forbidden or nearly so: its Kane energy 2|p|²/m is under 0.01 eV. The first transition at that point whose mean Kane energy is 1 eV or more lies 0.16 eV higher.", "Some polarisation reaches 1 per μm at 2.95 eV, and at 3.31 eV all of them do, a spread of 0.36 eV. By axis, it is first reached at 2.95 eV across c and 3.31 eV along c.", "Up to 10 eV, the mean ε₂, smoothed, has peaks of 6.6 at 4.7 eV and 2.1 at 8.0 eV.", "The mean index rises by 0.1499 from 656 to 486 nm, for an Abbe number of 8.0, which doesn't count, since with phonons the crystal would absorb some of that light across its indirect gap.", "Sunlight (AM1.5G) offers 6.5 mA/cm² above the band gap of 2.48 eV, of which a film 500 nm thick on a mirror, with no reflection at its front, absorbs 2.2 by direct transitions. With only the radiative loss of a perfect absorber with that gap, a film's efficiency would be 4.3%. With so indirect a gap a real film also absorbs with a phonon's help, as silicon does, and could be far more efficient."]}, "run_times": {"this_property": ["HSE06 single point with band energies (14 atoms, 54 k-points, bands at 2 k-points): 17 s on 16 vCPUs (AMD EPYC).", "r²SCAN single point with independent-particle optics, 2 runs (14 atoms, 128 k-points): 9 s (1 k-point for the optics, 20 empty bands) and 2.3 min (41 empty bands) on 4 vCPUs (AMD EPYC).", "Together these used 14 vCPU-minutes."]}}